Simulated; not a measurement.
{"formula": "Tl2SnCl2F4", "space_group": "C2/m", "property": "refractive index and optical absorption", "method": {"name": "r²SCAN+rVV10 by independent particles, moved to HSE06's gap, without excitons, local fields, phonons or spin–orbit coupling", "program": "dft", "known_error": "In our tests on 54 crystals with direct gaps over 1.2 eV, it missed the refractive index measured below the gap by 3% on average, while Abbe numbers were about a quarter too high, and absorption near the edge was often only half the measured."}, "notes": ["If p, d or f levels of Tl form a band edge, spin–orbit coupling mixes them, which can shrink the spread between polarisations.", "The onsets rest on HSE06's gap, which is too narrow in such halides, and leave out excitons, which lower a real edge and so take back part of that error. In our tests on five, that gap lay from 1.5 eV under the measured edge of absorption to 0.3 above it.", "In our tests on five halides of Tl or Pb, HSE06's gap with the coupling was 0.4 to 1.0 eV narrower than the measured one.", "Coordinates of k are in the reciprocal axes of the conventional cell.", "The remaining notes are on the crystal's structure and ground state.", "Without spin–orbit coupling, the gap in r²SCAN+rVV10 of a halide of Tl or Pb is typically about 10% too narrow."], "caution": "Some of these results are doubtful; see the notes after them.", "values": {"refractive_index_at_long_wavelengths": 1.84, "electronic_permittivity": 3.39, "refractive_index_at_589_nm": 1.88, "refractive_index_at_589_nm_by_polarisation": {"at 25° from c": 1.85, "along b": 1.88, "at 21° from a": 1.91}, "birefringence_at_long_wavelengths": 0.052, "birefringence_at_589_nm": 0.056, "abbe_number": 30, "onset_of_direct_absorption_at_1_per_μm_eV": 4.8, "onset_above_band_gap_eV": 0.44, "onset_of_direct_absorption_at_10_per_μm_eV": 5.17, "direct_absorption_at_589_nm_per_μm": 0, "efficiency_of_an_ideal_solar_cell_0.5_μm_thick_by_direct_absorption_percent": 0.0}, "structure": {"cell": {"a": 11.505, "b": 6.226, "c": 5.121, "beta": 94.12}, "sites": [["Tl", "4i", 0.3613, 0, 0.3286], ["Sn", "2a", 0, 0, 0], ["Cl", "4i", 0.1866, 0, 0.8038], ["F", "8j", 0.0592, 0.2308, 0.2398]], "relaxed_in": "r²SCAN+rVV10", "starting_structure": "a calculated one from the Alexandria database"}, "ground_state": {"method": "r²SCAN+rVV10", "program": "dft", "energy_above_hull_meV_per_atom": 29, "magnetic_order": "none"}, "notes_on_the_results": {"notes": ["Every transition is moved up by 0.75 eV, which makes the least direct gap 4.78 eV, as in HSE06. The band gap in HSE06 is 4.36 eV, and without phonons nothing is absorbed between the two.", "The transition across r²SCAN+rVV10's least direct gap, at the zone-boundary point k = (0, 0, 0.5), is allowed: its Kane energy 2|p|²/m is 1.41 eV, as a mean over polarisations.", "Some polarisation reaches 1 per μm at 4.78 eV, and at 5.11 eV all of them do, a spread of 0.33 eV. The first polarisation lies at 14° from c and the last along b, 90° apart.", "Up to 12 eV, the mean ε₂, smoothed by 0.1 eV, has peaks of 2.1 at 5.4 eV and 5.4 at 7.7 eV.", "Spin–orbit coupling, which is left out, narrows the least direct gap by 0.06 eV, and may move the onsets by as much.", "The remaining notes are on the crystal's structure and ground state.", "The crystal's strongest bonds, judged by their lengths, formed layers before its relaxation, and now form a three-dimensional network."]}, "run_times": {"this_property": ["HSE06 single point with band energies (9 atoms, 30 k-points, bands at 6 k-points): 10 s on 16 vCPUs (Intel Xeon).", "r²SCAN+rVV10 single point with independent-particle optics (9 atoms, 90 k-points, 77 bands, k·p interpolation between the k-points): 53 s on 4 vCPUs (Intel Xeon).", "r²SCAN+rVV10 single point with independent-particle optics (9 atoms, 90 k-points, 1 k-point for the optics, 19 empty bands): 27 s on 4 vCPUs (Intel Xeon).", "Together these used 8.0 vCPU-minutes."]}}